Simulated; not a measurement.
{"material": "amorphous B₀.₇Ca₀.₃O₁.₃₅ on GaN", "family": "amorphous insulators on GaN and silicon carbide", "design": {"channel": "GaN", "host": "B", "guest": "Ca", "share": 0.3, "nitrogen": 0}, "what": "one cell of amorphous B₀.₇Ca₀.₃O₁.₃₅", "formula": "Ca16B38O73", "method": "Quenched from the melt with the learned potential PET-MAD, which also gave the vibrations, and relaxed with its cell in r²SCAN (our DFT code). The gap with vibrations is from one snapshot, so its difference from the gap at rest is noisy. A gap is at Γ. It passes over one filled level for every 20 anions, and up to as many empty ones that are spread over fewer than ten atoms. The optical permittivity is from r²SCAN in VASP.", "check_against_measurements": {"summary": "Barriers for holes were compared with 18 photoemission values from three groups, mostly of simple oxides on GaN. A change of insulator within one group's values was 0.63 eV off, against 1.03 eV for predicting no change, but among the metal oxides alone it was hardly better than predicting no change. Barriers for electrons failed the same check (1.6 eV off, no better than no change), and oxynitrides, the interface's own dipole and the other properties are unchecked.", "properties": {"barrier for holes": {"bar": "missed, with an error in a change of 0.63 eV, where 0.5 was allowed and predicting no change gives 1.03", "least_change_taken_as_resolved": "0.65 eV"}}, "failed": {"barrier for electrons": "an error in a change of 1.63 eV, against a bar of 0.50 and 1.60 for predicting no change"}}, "known_limit": "Against 12 measured cases on GaN and SiC, ten of this method's conduction edges were within about 0.8 eV, as often high as low. MgO's was about 3 eV too low, and that of an oxide of Al and Ti 1.5 eV too high. So a change in the barrier for electrons between insulators was no better than predicting none.", "caveats": ["By our own rule, a cell is partly crystallised if its cations' strongest Bragg peak is over half a perfect crystal's. Glassy ones have 0.15 to 0.4 of it, and some lie between.", "The hybrid's gaps of these glasses can miss those of real films by about 2 eV either way. Silica's is 9.9 eV against a measured 8.9 (Afanas'ev and Stesmans, 2000), and MgO's barriers on GaN are 2.3 eV for holes and 0.1 for electrons, against a measured 1.2 and 2.8 (Supardan and colleagues, 2019)."], "quench_ps": 14.4, "partly_crystallised": false, "density_g_cm3": 2.008, "optical_permittivity_zz": 2.215, "gap_ev": {"r2scan": 4.697, "hse06": 5.773, "dielectric_dependent_pbe0": 8.449, "dielectric_dependent_pbe0_with_vibrations": 8.35}, "cations": {"B": {"anions_around": 2.947, "median_bond_angstrom": 1.373}, "Ca": {"anions_around": 5.812, "median_bond_angstrom": 2.357}}, "largest_force_left_ev_angstrom": 0.049, "structure_from_learned_potential": {"lattice_angstrom": [[12.299, 0.0, 0.0], [0.0, 12.299, 0.0], [0.0, 0.0, 12.299]], "sites_fractional": [["Ca", 0.2004, 0.8044, 0.4605], ["O", 0.3086, 0.498, 0.3043], ["Ca", 0.6366, 0.6068, 0.6844], ["O", 0.7026, 0.2656, 0.8824], ["B", 0.3114, 0.8294, 0.6622], ["Ca", 0.1142, 0.4935, 0.5615], ["Ca", 0.6236, 0.5843, 0.3311], ["B", 0.5765, 0.6309, 0.9605], ["B", 0.3548, 0.0292, 0.391], ["O", 0.2607, 0.7412, 0.0129], ["O", 0.7647, 0.711, 0.5047], ["O", 0.5455, 0.536, 0.0111], ["B", 0.6143, 0.3813, 0.6389], ["B", 0.2229, 0.1772, 0.374], ["O", 0.0941, 0.6953, 0.0972], ["B", 0.1036, 0.2315, 0.6308], ["O", 0.5198, 0.9883, 0.0115], ["Ca", 0.2197, 0.5613, 0.0717], ["O", 0.2487, 0.8427, 0.7414], ["B", 0.5401, 0.8383, 0.7305], ["O", 0.8038, 0.6842, 0.693], ["O", 0.6262, 0.8094, 0.1674], ["O", 0.8408, 0.0597, 0.3588], ["B", 0.2037, 0.5214, 0.8041], ["O", 0.0919, 0.1188, 0.629], ["O", 0.6021, 0.0969, 0.6718], ["B", 0.8893, 0.1543, 0.383], ["O", 0.1501, 0.1337, 0.4481], ["O", 0.13, 0.8512, 0.2996], ["O", 0.2867, 0.9446, 0.3532], ["O", 0.2336, 0.3889, 0.1674], ["B", 0.2688, 0.2385, 0.7541], ["B", 0.5662, 0.7266, 0.1224], ["O", 0.0619, 0.3046, 0.1872], ["O", 0.8058, 0.8735, 0.1904], ["O", 0.7847, 0.4835, 0.0788], ["B", 0.5021, 0.0849, 0.9672], ["B", 0.4811, 0.6011, 0.4995], ["O", 0.0959, 0.8367, 0.9632], ["O", 0.9164, 0.7175, 0.3801], ["O", 0.9878, 0.9908, 0.9331], ["O", 0.158, 0.035, 0.2375], ["B", 0.9244, 0.5102, 0.7721], ["O", 0.9602, 0.9044, 0.7647], ["Ca", 0.1322, 0.9724, 0.7972], ["Ca", 0.8179, 0.7124, 0.872], ["O", 0.0443, 0.9425, 0.1139], ["O", 0.5951, 0.426, 0.7399], ["B", 0.189, 0.9411, 0.2927], ["O", 0.0037, 0.1233, 0.1626], ["B", 0.8343, 0.7087, 0.5934], ["O", 0.8286, 0.8839, 0.4309], ["B", 0.8082, 0.7672, 0.409], ["O", 0.3597, 0.2941, 0.7612], ["B", 0.726, 0.8122, 0.2265], ["B", 0.9152, 0.9284, 0.8618], ["O", 0.7063, 0.4214, 0.5845], ["O", 0.4449, 0.0091, 0.4455], ["O", 0.7121, 0.2679, 0.4496], ["O", 0.2779, 0.4585, 0.4916], ["O", 0.5296, 0.6395, 0.1781], ["O", 0.8517, 0.6759, 0.0659], ["O", 0.5881, 0.2986, 0.3034], ["B", 0.0424, 0.9245, 0.0034], ["B", 0.6708, 0.3325, 0.3677], ["O", 0.3874, 0.5021, 0.125], ["O", 0.6694, 0.9977, 0.4319], ["B", 0.7004, 0.0657, 0.6691], ["Ca", 0.5348, 0.2403, 0.7908], ["O", 0.7504, 0.1266, 0.0155], ["O", 0.7971, 0.0373, 0.6606], ["O", 0.1777, 0.5154, 0.9019], ["Ca", 0.3861, 0.8632, 0.9601], ["Ca", 0.3898, 0.4301, 0.6371], ["O", 0.822, 0.8909, 0.9048], ["B", 0.1536, 0.757, 0.0283], ["B", 0.121, 0.0646, 0.5312], ["B", 0.7728, 0.9808, 0.4069], ["O", 0.0844, 0.6585, 0.4659], ["O", 0.4132, 0.3442, 0.241], ["O", 0.2621, 0.9981, 0.931], ["O", 0.4165, 0.1106, 0.8923], ["Ca", 0.9761, 0.7811, 0.2056], ["O", 0.8559, 0.5216, 0.848], ["O", 0.5649, 0.4542, 0.1915], ["B", 0.7595, 0.3755, 0.492], ["B", 0.1671, 0.3206, 0.2236], ["O", 0.729, 0.7493, 0.3206], ["B", 0.9382, 0.2836, 0.5217], ["B", 0.9978, 0.2192, 0.2198], ["O", 0.5493, 0.7317, 0.0106], ["O", 0.1849, 0.2797, 0.6864], ["O", 0.2452, 0.1404, 0.8063], ["Ca", 0.93, 0.9353, 0.5917], ["O", 0.6059, 0.8124, 0.6564], ["O", 0.5247, 0.6853, 0.4445], ["O", 0.9434, 0.7371, 0.5702], ["O", 0.0366, 0.302, 0.5752], ["O", 0.1962, 0.2681, 0.3181], ["O", 0.8751, 0.3715, 0.5058], ["O", 0.3573, 0.8166, 0.5709], ["O", 0.1098, 0.9568, 0.5307], ["O", 0.4741, 0.5902, 0.6078], ["B", 0.9847, 0.7008, 0.4687], ["B", 0.3428, 0.4856, 0.4085], ["B", 0.3095, 0.0817, 0.8826], ["O", 0.4547, 0.5087, 0.4312], ["B", 0.3401, 0.4319, 0.212], ["O", 0.2344, 0.5263, 0.706], ["O", 0.4719, 0.8597, 0.8019], ["O", 0.5658, 0.1766, 0.9726], ["O", 0.6422, 0.6308, 0.8732], ["O", 0.5426, 0.3081, 0.5977], ["O", 0.3255, 0.1361, 0.3689], ["O", 0.7188, 0.4321, 0.3856], ["B", 0.5001, 0.5297, 0.1234], ["B", 0.0682, 0.0363, 0.1713], ["O", 0.9135, 0.1792, 0.49], ["Ca", 0.6982, 0.4381, 0.9131], ["B", 0.5195, 0.3658, 0.2415], ["Ca", 0.5629, 0.1526, 0.4848], ["B", 0.8222, 0.5774, 0.0746], ["B", 0.6838, 0.1887, 0.96], ["Ca", 0.7141, 0.9594, 0.0444], ["Ca", 0.5461, 0.859, 0.484], ["O", 0.9294, 0.2271, 0.3065], ["O", 0.9949, 0.5011, 0.7002]]}, "structure_after_r2scan": {"lattice_angstrom": [[12.123, -0.037, 0.048], [-0.037, 12.026, 0.063], [0.048, 0.063, 12.595]], "sites_fractional": [["Ca", 0.2111, 0.7976, 0.4512], ["O", 0.3092, 0.5018, 0.3109], ["Ca", 0.6314, 0.612, 0.689], ["O", 0.7131, 0.2586, 0.8607], ["B", 0.2934, 0.8341, 0.6603], ["Ca", 0.1139, 0.4919, 0.5641], ["Ca", 0.621, 0.593, 0.3374], ["B", 0.5798, 0.6328, 0.9665], ["B", 0.3531, 0.0314, 0.3738], ["O", 0.2559, 0.7363, 0.0065], ["O", 0.7605, 0.7189, 0.5095], ["O", 0.5493, 0.5375, 0.0201], ["B", 0.6189, 0.3808, 0.6353], ["B", 0.228, 0.1835, 0.3709], ["O", 0.0902, 0.6823, 0.0936], ["B", 0.1075, 0.2229, 0.6316], ["O", 0.5274, 0.9903, 0.0149], ["Ca", 0.2219, 0.5513, 0.0613], ["O", 0.2191, 0.8406, 0.7292], ["B", 0.5208, 0.8363, 0.7408], ["O", 0.8001, 0.6921, 0.6944], ["O", 0.6347, 0.8178, 0.1702], ["O", 0.8294, 0.07, 0.3546], ["B", 0.2044, 0.5128, 0.8008], ["O", 0.0947, 0.1076, 0.6267], ["O", 0.588, 0.0783, 0.6561], ["B", 0.8884, 0.1604, 0.3779], ["O", 0.1788, 0.1446, 0.464], ["O", 0.1313, 0.8394, 0.2955], ["O", 0.2874, 0.9417, 0.3398], ["O", 0.2361, 0.3923, 0.1737], ["B", 0.2724, 0.2315, 0.7551], ["B", 0.576, 0.7332, 0.1256], ["O", 0.0653, 0.2995, 0.1789], ["O", 0.8188, 0.8738, 0.1944], ["O", 0.7892, 0.4636, 0.0639], ["B", 0.5094, 0.0862, 0.9657], ["B", 0.4779, 0.6062, 0.5003], ["O", 0.0853, 0.8308, 0.9653], ["O", 0.9157, 0.7184, 0.3876], ["O", 0.9819, 0.9927, 0.9429], ["O", 0.1386, 0.0339, 0.249], ["B", 0.9245, 0.5105, 0.7718], ["O", 0.9537, 0.9232, 0.7699], ["Ca", 0.1286, 0.974, 0.8121], ["Ca", 0.8143, 0.7145, 0.8717], ["O", 0.0458, 0.9369, 0.1158], ["O", 0.5953, 0.4245, 0.7338], ["B", 0.1832, 0.9366, 0.2907], ["O", 0.9893, 0.1196, 0.1613], ["B", 0.8311, 0.7153, 0.5959], ["O", 0.8334, 0.892, 0.4337], ["B", 0.8087, 0.7738, 0.4144], ["O", 0.3653, 0.288, 0.7596], ["B", 0.7335, 0.8175, 0.2318], ["B", 0.9088, 0.9372, 0.8668], ["O", 0.7128, 0.4227, 0.5834], ["O", 0.4383, 0.0159, 0.4365], ["O", 0.7205, 0.2696, 0.4498], ["O", 0.2792, 0.454, 0.4936], ["O", 0.5356, 0.6459, 0.1814], ["O", 0.8361, 0.6675, 0.0632], ["O", 0.5921, 0.3005, 0.3115], ["B", 0.0359, 0.9213, 0.0085], ["B", 0.6778, 0.3367, 0.3713], ["O", 0.3905, 0.5084, 0.1345], ["O", 0.6652, 0.9977, 0.4357], ["B", 0.6895, 0.0523, 0.652], ["Ca", 0.5408, 0.2273, 0.7787], ["O", 0.7626, 0.1316, 0.0063], ["O", 0.7895, 0.0322, 0.644], ["O", 0.1784, 0.5022, 0.8965], ["Ca", 0.3905, 0.861, 0.9756], ["Ca", 0.392, 0.426, 0.6359], ["O", 0.8147, 0.894, 0.9071], ["B", 0.1472, 0.749, 0.0254], ["B", 0.1329, 0.063, 0.5275], ["B", 0.7707, 0.9861, 0.4095], ["O", 0.085, 0.6579, 0.4707], ["O", 0.4152, 0.3469, 0.2495], ["O", 0.2636, 0.9946, 0.9406], ["O", 0.421, 0.1073, 0.8935], ["Ca", 0.9796, 0.7679, 0.2104], ["O", 0.8528, 0.5228, 0.8444], ["O", 0.5707, 0.4577, 0.1984], ["B", 0.7669, 0.3794, 0.4918], ["B", 0.1653, 0.322, 0.2251], ["O", 0.7298, 0.7571, 0.3265], ["B", 0.9452, 0.2823, 0.5197], ["B", 0.9929, 0.219, 0.2148], ["O", 0.5609, 0.7374, 0.0158], ["O", 0.1886, 0.2712, 0.688], ["O", 0.2473, 0.1336, 0.8109], ["Ca", 0.9406, 0.9423, 0.5947], ["O", 0.5922, 0.8132, 0.6714], ["O", 0.5145, 0.6958, 0.445], ["O", 0.9432, 0.7406, 0.5726], ["O", 0.0393, 0.2972, 0.5807], ["O", 0.184, 0.2741, 0.3232], ["O", 0.8844, 0.3747, 0.5037], ["O", 0.3528, 0.8276, 0.5775], ["O", 0.116, 0.9555, 0.5112], ["O", 0.4716, 0.5935, 0.6058], ["B", 0.9846, 0.7028, 0.4737], ["B", 0.3441, 0.4849, 0.4119], ["B", 0.3126, 0.0772, 0.8877], ["O", 0.4578, 0.51, 0.4339], ["B", 0.3414, 0.437, 0.22], ["O", 0.2366, 0.522, 0.7054], ["O", 0.4464, 0.8552, 0.807], ["O", 0.5754, 0.1793, 0.961], ["O", 0.6368, 0.6299, 0.8747], ["O", 0.5477, 0.3046, 0.5942], ["O", 0.3241, 0.1373, 0.3384], ["O", 0.7243, 0.4394, 0.3887], ["B", 0.5052, 0.5337, 0.1309], ["B", 0.0562, 0.0327, 0.1749], ["O", 0.9234, 0.1783, 0.4813], ["Ca", 0.695, 0.432, 0.9056], ["B", 0.5233, 0.3684, 0.2492], ["Ca", 0.562, 0.1571, 0.473], ["B", 0.8168, 0.5635, 0.067], ["B", 0.6964, 0.188, 0.9449], ["Ca", 0.7229, 0.9648, 0.0518], ["Ca", 0.5376, 0.8683, 0.5], ["O", 0.9287, 0.2349, 0.3023], ["O", 0.9976, 0.5028, 0.7027]]}, "run_times": ["r²SCAN and HSE06 on the channel's crystal in our DFT code (4 atoms): 11 s on 16 vCPUs (Intel Xeon).", "melt, quench and vibrations of the glass with PET-MAD, 6 runs (127 atoms): 3,410 to 4,682 s each on 4 vCPUs (AMD EPYC).", "r²SCAN relaxation of the glass in our DFT code, 6 runs (127 atoms): 253 to 1,077 s each on 16 vCPUs (AMD EPYC, Intel Xeon).", "levels of the glass in our DFT code, once with HSE06 and twice with dielectric-dependent PBE0, 6 runs (127 atoms): 277 to 637 s each on 16 vCPUs (AMD EPYC, Intel Xeon).", "melt and quench of the insulator on the channel with PET-MAD, 10 runs (311 atoms): 956 to 3,292 s each on 16 vCPUs (AMD EPYC, Intel Xeon).", "r²SCAN relaxation of the stack in our DFT code, 10 runs (401 atoms): 526 to 1,733 s each on 16 vCPUs (AMD EPYC, Intel Xeon)."]}